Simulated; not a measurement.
{"formula": "C4H12AlLi", "space_group": "P2_1/c", "property": "orbital make-up of the electronic states", "method": {"name": "r²SCAN+rVV10, with Löwdin's projections of the states", "program": "our DFT code", "known_error": "In our tests on 61 crystals, our DFT code and VASP agreed within 0.05 eV on a centre and 1 point on a share nine times in ten, but another choice of orbitals often changes a share by 10 to 60% of itself, and typically moves a centre by 0.1 eV, or by 0.3 for an early metal's d and 0.7 for a metal's p."}, "notes": ["Our DFT code projects the states on free atoms' orbitals, made orthogonal by Löwdin's method, and our own script averages over energy, so counts and shares are approximate.", "A shell's centre is the mean energy of the middle 80% of its filled states, over all its element's atoms, and its marks are the means around their 10% and 90% points. Its count includes its share of the bonds, so a formally empty shell has one too.", "Energies are from the valence-band top, and states are counted down to −12 eV, or −17 for Al 3p and C 2p. A shell may have gaps between its marks, so its centre is a mean and needn't be a level. Weight in a distant band can pull a mark far out, and the centre too.", "The shares of the highest filled and the lowest empty state are means over any states that are degenerate with them. Those within 0.3 eV can differ, since a flatter band nearby can outweigh that state.", "The remaining notes are on the crystal's structure and ground state.", "The gap in r²SCAN+rVV10 is typically 20 to 30% too narrow, by our tests."], "caution": "Some of these results are doubtful; see the notes after them.", "values": {"filled_shells": {"Al 3p": {"electrons_per_atom": 1.4, "centre_eV": null, "lower_mark_eV": null, "upper_mark_eV": -0.1}, "C 2p": {"electrons_per_atom": 3.8, "centre_eV": -2.84, "lower_mark_eV": -4.4, "upper_mark_eV": -0.1}, "H 1s": {"electrons_per_atom": 0.8, "centre_eV": -5.82, "lower_mark_eV": -11.5, "upper_mark_eV": -2.9}}, "shares_within_0.3_eV_of_the_valence_band_top_percent": {"C 2p": 74, "Al 3p": 13, "H 1s": 6, "the rest": 6}, "shares_within_0.3_eV_of_the_conduction_band_bottom_percent": {"H 1s": 23, "C 2p": 3, "Al 3p": 2, "the rest": 72}, "shares_of_the_highest_filled_state_percent": {"C 2p": 74, "Al 3p": 14, "H 1s": 7, "the rest": 6}, "shares_of_the_lowest_empty_state_percent": {"H 1s": 22, "C 2p": 2, "the rest": 75}}, "structure": {"cell": {"a": 6.199, "b": 11.378, "c": 10.474, "beta": 117.81}, "sites": [["Li", "4e", 0.1671, 0.0651, 0.2731], ["Al", "4e", 0.2045, 0.6929, 0.254], ["C", "4e", 0.0949, 0.1558, 0.4363], ["C", "4e", 0.201, 0.6027, 0.4203], ["C", "4e", 0.1968, 0.6337, 0.7848], ["C", "4e", 0.5048, 0.6429, 0.241], ["H", "4e", 0.0306, 0.6096, 0.791], ["H", "4e", 0.0481, 0.6082, 0.4457], ["H", "4e", 0.0422, 0.1931, 0.5142], ["H", "4e", 0.1425, 0.0642, 0.4724], ["H", "4e", 0.1974, 0.5927, 0.6903], ["H", "4e", 0.2498, 0.5096, 0.4248], ["H", "4e", 0.2648, 0.2014, 0.4583], ["H", "4e", 0.3528, 0.6434, 0.5144], ["H", "4e", 0.3578, 0.6052, 0.883], ["H", "4e", 0.3882, 0.0858, 0.1664], ["H", "4e", 0.4478, 0.5935, 0.1403], ["H", "4e", 0.6149, 0.7189, 0.243]], "relaxed_in": "r²SCAN+rVV10", "starting_structure": "a calculated one from the Materials Project"}, "ground_state": {"method": "r²SCAN+rVV10", "program": "our DFT code", "energy_above_hull_meV_per_atom": 45, "magnetic_order": "none"}, "notes_on_the_results": {"notes": ["Part of Al 3p lies far down, among the s bands, which pull its lower mark down to −11.3 eV, and can pull its centre too, which comes out at −2.91 eV, so neither is given as a value.", "The rest of the states lies in shells that aren't named, such as most elements' outer s, or in no orbital, as between the atoms. At the conduction-band bottom it is so large that the named shells are a poor description. Most metals' empty p shells aren't projected on, so their neighbours' counts and shares take in part of that weight."]}, "run_times": {"this_property": ["Our DFT code, r²SCAN+rVV10 single point with density of states (72 atoms, 36 k-points, 270-point k-mesh for the density of states): 1.9 min on 16 vCPUs (Intel Xeon)."]}}